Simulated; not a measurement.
{"formula": "Sr2Ru7O18", "space_group": "P-1", "property": "vacancy", "of": {"defect": "O vacancy", "site": ["O", "2i", 0.32, 0.5159, 0.4769], "charge": 0}, "method": {"name": "r²SCAN supercell, relaxed in a fixed cell", "program": "dft", "known_error": "In 25 pure metals the vacancy's energy was 0.3 eV from the measured one on average and up to 1.1 eV off, and O's in twelve oxides 0.8 eV and up to 1.9; no alloy or metallic compound was checked, and of magnetic compounds only two oxides, whose O vacancies were 0.3 and 0.9 eV too high."}, "notes": ["It is in an antiferromagnetic supercell of 108 atoms that repeats every 10.5 Å.", "In the compound the chemical potential of O is at most its element's, and wherever it is lower, the vacancy costs less by as much.", "This functional tends to spread electrons and holes that may really be localised, with a distortion and a deep level, and no starting structure was made to localise a single one.", "Only the neutral defect was calculated, though in a crystal with a gap a charged one may cost less.", "An element's sites are numbered in the order in which the structure lists them.", "The remaining notes are on the crystal's structure and ground state.", "r²SCAN can choose the wrong magnetic order, or give one to a crystal that really has none."], "caution": "The crystal's structure or ground state is in some doubt; see the notes after the results.", "values": {"formation_energy_with_its_atom_put_in_its_element_eV": 2.85, "the_same_with_no_atom_moved_eV": 3.26, "element_as": "O₂ molecules", "change_of_net_moment_muB": 0.1}, "structure": {"cell": {"a": 6.665, "b": 7.048, "c": 7.538, "alpha": 92.39, "beta": 95.24, "gamma": 115.94}, "sites": [["Sr", "2i", 0.3148, 0.6826, 0.1046], ["Ru", "1a", 0, 0, 0], ["Ru", "2i", 0.1702, 0.3813, 0.6955], ["Ru", "2i", 0.2056, 0.8781, 0.6891], ["Ru", "2i", 0.387, 0.2803, 0.3831], ["O", "2i", 0.0637, 0.2723, 0.916], ["O", "2i", 0.0911, 0.7616, 0.4537], ["O", "2i", 0.0917, 0.1295, 0.2508], ["O", "2i", 0.1043, 0.6058, 0.7832], ["O", "2i", 0.2831, 0.1682, 0.6099], ["O", "2i", 0.287, 0.0111, 0.9305], ["O", "2i", 0.32, 0.5159, 0.4769], ["O", "2i", 0.4835, 0.5509, 0.8109], ["O", "2i", 0.4969, 0.0838, 0.3238]], "relaxed_in": "r²SCAN", "starting_structure": "a guess, made by putting other elements into another crystal's structure, and relaxing or resizing it with learned potentials"}, "ground_state": {"method": "r²SCAN", "program": "dft", "energy_above_hull_meV_per_atom": 15, "magnetic_order": "antiferromagnetic", "kind_of_order_is_decided_in_this_method": false}, "notes_on_the_results": {"notes": ["Of the sites that DFT relaxed, the cheapest is O7.", "Relaxing moves the nearest atoms: 3 Ru by 0.01 to 0.13 Å inwards.", "The crystal's gap in r²SCAN is 0.07 eV, and the vacancy leaves 1.0 electrons in the conduction band or near it, and 1.0 holes in the valence band or near it. In so small a cell, the vacancy's energy can lie 0.5 eV from a lone one's.", "A learned potential (PET-OMat) gave DFT its first guesses, and found no other low minimum by pushing the atoms around this vacancy. Also relaxed: O2 from the undistorted crystal, 0.11 eV higher (its largest move is Ru's 0.26 Å); O8, 0.12 eV higher (its largest move is Sr's 0.31 Å and its highest filled level lies about 0.1 eV above the valence band); O2 from its first guess, 0.21 eV higher (its largest move is Ru's 0.44 Å, its shortest new contact is Ru–Ru at 2.55 Å and its highest filled level lies about 0.0 eV above the valence band); O4, 0.29 eV higher; O6, 0.31 eV higher; O1, 0.45 eV higher; O5, 0.71 eV higher; O9, 0.71 eV higher. A further site was relaxed only with that potential, which can't rule out O3.", "The remaining notes are on the crystal's structure and ground state.", "The magnetic order is undecided, since the lowest states are too close to rank with confidence.", "Against the structure on which the magnetic orders were first compared, the lowest one's relaxation strains the crystal by up to 1.9% and shifts atoms by up to 0.10 Å.", "Without a U, the gap in r²SCAN of a compound with moments on an open d shell can be several times too narrow.", "The ground state leaves out spin–orbit coupling, which is strong on Ru, and can change or remove the moments, and with them the order and any gap."]}, "run_times": {"this_property": ["The learned potential PET-OMat, relaxations of a supercell with a vacancy (107 atoms, 9 defect positions): 4.0 min on 16 vCPUs (AMD EPYC).", "r²SCAN relaxation in a fixed cell, 11 runs (18 k-points, spin-polarised): from 4.8 min (107 atoms, 6 steps) to 8.2 min (107 atoms, 11 steps) on 16 vCPUs (AMD EPYC), summing to 72 min.", "r²SCAN single point, 10 runs (spin-polarised): from 33 s (54 atoms, 36 k-points) to 7.9 min (54 atoms, 240 k-points) on 16 vCPUs (AMD EPYC), summing to 34 min.", "r²SCAN single point, 3 runs (107 atoms, 120 k-points, spin-polarised): 8.3 to 14 min each on 32 vCPUs (AMD EPYC), summing to 33 min.", "Together these used 47 vCPU-hours.", "Its runs, timed or not, include those on the perfect crystal, but not any shared ones behind its element's energy."]}}